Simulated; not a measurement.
{"formula": "Ti2Ir3In", "space_group": "P4/mmm", "property": "optical response and colour of a metal", "method": {"name": "r²SCAN", "program": "dft", "known_error": "In our tests on 21 metals, its reflectance near 633 nm missed the measured one by 4 percentage points in the median, but by 19 to 28 in copper, TiN and AuAl₂, and in an earlier test by 38 in VN."}, "notes": ["The spectrum is that of independent particles, without local fields or spin–orbit coupling. The free electrons' damping isn't calculated, but taken as 0.1 eV. The transitions between bands are smeared by 0.1 eV, and their lifetimes, which would smooth peaks and dips, are left out.", "A reflectance is a flat surface's at normal incidence, and the colour is that of its mirror reflection in daylight. They and ε are means over polarisations. The film is free-standing and has that mean ε, and the sunlight is AM1.5G. The sphere is far smaller than the wavelength, and a value for a range is a mean over photon energy. The dip is the lowest clear local minimum from 390 to 750 nm, and its place is only rough.", "The lowest plasmon is taken as the first energy at which ε₁ rises through zero with an ε₂ under 2, or under 5 if that zero is sharp. The strongest peak of energy loss can lie far higher. Over 8 eV ε₁ often grazes zero, so the plasmon can be many eV wide, and another zero could have counted. Its energy hasn't been tested against measurement."], "values": {"unscreened_plasma_energy_of_free_electrons_eV": 4.21, "least_unscreened_plasma_energy_over_polarisations_eV": 4.04, "polarisation_of_plasmon_and_onset": "along c", "lowest_plasmon_eV": 12.34, "interband_onset_eV": null, "reflectance_percent": {"450 nm": 52, "550 nm": 52, "633 nm": 54, "650 nm": 55}, "permittivity_at_633_nm": {"ε1": 11, "ε2": 23}, "dip_in_reflectance": {"wavelength_nm": 570, "reflectance_percent": 51}, "interband_ε2": {"0.5 eV": 54, "0.75 eV": 40, "1 eV": 24, "1.25 eV": 25, "1.5 eV": 25, "2 eV": 23, "3 eV": 21, "5 eV": 15}, "colour_CIELAB": {"L*": 77, "a*": 1, "b*": 0, "C*": 1}, "sunlight_absorbed_by_an_opaque_piece_percent": 43, "daylight_through_a_10_nm_film_percent": 17, "width_of_hyperbolic_range_eV": 0.0, "absorption_of_a_small_sphere_in_water_um2_per_um3": {"400 to 700 nm": 10, "700 to 1350 nm": 3.6}, "mean_interband_ε2_from_800_to_2500_nm": 32}, "structure": {"cell": {"a": 2.967, "c": 10.614}, "sites": [["Ti", "2g", 0, 0, 0.1631], ["Ir", "1c", 0.5, 0.5, 0], ["Ir", "2h", 0.5, 0.5, 0.3118], ["In", "1b", 0, 0, 0.5]], "relaxed_in": "r²SCAN", "starting_structure": "a calculated one from the Alexandria database"}, "ground_state": {"method": "r²SCAN", "program": "dft", "energy_above_hull_meV_per_atom": 46, "magnetic_order": "none"}, "notes_on_the_results": {"notes": ["The free electrons' plasma energy is 4.21 eV (4.0 across c and 4.5 along c). The plasmon is given for light polarised along c, where the crystal conducts best. That polarisation's ε₁ first rises through zero at 2.08 eV, but with an ε₂ of 12 that is too damped to count as a plasmon. The lowest zero that is sharp, or has little loss, is the plasmon at 12.34 eV.", "For light polarised along c, the ε₂ of the transitions between bands is already over 1 at 0.3 eV, the lowest energy that is looked at, so no onset is given. A clear window, in which it stays under 1 just above the plasmon, is looked for only where the plasmon lies under 5 eV.", "At 633 nm, by axis, ε is 18 + 28i across c and −4.0 + 12i along c.", "The absorption of a small sphere of it in water has no strong, clear peak between 0.5 and 5 eV, but rises to 37 μm² per μm³ by 5 eV. The sphere's plasmon needs ε₁ near −3.5 and a small ε₂.", "From 0.81 eV to 2.07 eV, ε₁ is negative for one polarisation and positive for another, and that is the widest of several such stretches. But to count as hyperbolic it has to be larger in size than ε₂ in both, and no such range is 0.05 eV wide. Within that stretch it comes nearest at 1.64 eV, where ε is 20 + 25i across c and −15 + 21i along c."]}, "run_times": {"this_property": ["r²SCAN single point with independent-particle optics (6 atoms, 676 k-points, 338-point k-mesh for the optics, 100 bands, k·p interpolation between the k-points): 75 s on 4 vCPUs (AMD EPYC)."]}}